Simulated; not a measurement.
{"formula": "Ba3Tb2P4S16", "space_group": "Pbcn", "property": "relaxed structure and ground state", "method": {"name": "PBE0", "program": "our DFT code", "in_general": "The crystal is relaxed with density functional theory in our DFT code, a plane-wave PAW code, using PBE0, a hybrid functional with a quarter of exact exchange, with spin. DFT starts from a learned potential's guess (PET-MAD or PET-OMat) where that lies near the starting structure, and from the starting structure too where the guess goes far. A few collinear magnetic orders are tried wherever a moment survives, and the relaxation keeps the starting symmetry unless such an order lowers it. All this is at 0 K, for perfectly ordered crystals, without zero-point energy, spin–orbit coupling, a Hubbard U or long-range dispersion forces. Here r²SCAN relaxes each crystal first and searches its magnetic orders. PBE0 then relaxes it again on a coarser k-mesh, and its energy is corrected to the usual mesh by the change that r²SCAN shows between the two. In HSE06, where we tested it, that leaves an error of about 2 meV per atom in an insulator, and up to 20 in a metal. Where both functionals give a crystal no moments and a gap of over 0.15 eV, and r²SCAN shows that the coarser mesh displaces its structure, that is corrected in the same way.", "caveats": ["Here k is in the reciprocal axes of the conventional cell. PBE0 is meant for wide gaps. In our tests, those that it put under 5 eV were 0.5 eV too wide on average, though ZnO's and AgCl's were a little too narrow.", "Holding 4f in the core can leave false steps in formation energy against La and Lu, which keep it in the valence. We haven't measured them in PBE0. A frozen 4f shell overstates the lanthanides' contraction. In our r²SCAN tests against measured cells, insulators' volumes were typically 2% too large with Pr or Nd and 1 to 2% too small with Dy to Tm, against 0.5% too large with Y, La or Lu.", "Our PAW files hold the 4f electrons of Tb in the core, as those of a trivalent ion, so its 4f moments and levels are left out unless a method treats that shell by name."]}, "notes": ["Tb is calculated as trivalent, with its 4f electrons held in the core, so their moment and levels are left out. Its PAW file is pslibrary's, regenerated by Quantum ESPRESSO 7.5's atomic code with an added f projector that was set by agreement with VASP.", "Holding 4f in the core can leave false steps in formation energy against La and Lu, which keep it in the valence. We haven't measured them in PBE0. A frozen 4f shell overstates the lanthanides' contraction. In our r²SCAN tests against measured cells, insulators' volumes were typically 2% too large with Pr or Nd and 1 to 2% too small with Dy to Tm, against 0.5% too large with Y, La or Lu."], "values": {"volume_Å3_per_atom": 25.59, "density_g_per_cm3": 3.55, "band_gap_eV": 4.17, "least_direct_gap_eV": 4.18, "magnetic_order_without_4f_moments": "none"}, "structure": {"cell": {"a": 19.325, "b": 10.393, "c": 12.744}, "sites": [["Ba", "4c", 0, 0.1147, 0.25], ["Ba", "8d", 0.2267, 0.2081, 0.6045], ["Tb", "8d", 0.0733, 0.3732, 0.8874], ["P", "8d", 0.1024, 0.4957, 0.14], ["P", "8d", 0.1312, 0.0654, 0.9507], ["S", "8d", 0.0173, 0.3885, 0.0996], ["S", "8d", 0.0327, 0.1208, 0.9144], ["S", "8d", 0.0685, 0.3215, 0.6692], ["S", "8d", 0.1474, 0.0715, 0.11], ["S", "8d", 0.1498, 0.1111, 0.3932], ["S", "8d", 0.1514, 0.4348, 0.2688], ["S", "8d", 0.167, 0.4942, 0.5152], ["S", "8d", 0.1912, 0.2097, 0.8858]], "relaxed_in": "PBE0", "starting_structure": "a measured one from the Crystallography Open Database", "before_relaxation": {"space_group": "Pbcn", "cell": {"a": 19.113, "b": 10.261, "c": 12.616}, "sites": [["Ba", "4c", 0, 0.1196, 0.25], ["Ba", "8d", 0.2278, 0.2111, 0.6112], ["Tb", "8d", 0.0736, 0.3715, 0.887], ["P", "8d", 0.1027, 0.4954, 0.1397], ["P", "8d", 0.1312, 0.0609, 0.9514], ["S", "8d", 0.0163, 0.3868, 0.1001], ["S", "8d", 0.0316, 0.1175, 0.9142], ["S", "8d", 0.0695, 0.3189, 0.6675], ["S", "8d", 0.1469, 0.0689, 0.1127], ["S", "8d", 0.1503, 0.1181, 0.3945], ["S", "8d", 0.1528, 0.4327, 0.2698], ["S", "8d", 0.1684, 0.4938, 0.5139], ["S", "8d", 0.1929, 0.2058, 0.8854]]}}, "measured": ["The calculation began from the structure of COD 4000674 (Klawitter et al., Chemistry of Materials, 2005, doi:10.1021/cm051860n)."], "notes_on_the_results": {"notes": ["Relaxed Ba₃Tb₂P₄S₁₆: space group Pbcn, 100 atoms in the primitive cell, 25.59 Å³ per atom, 3.55 g/cm³", "Neighbours: Ba1 has 8 S at 3.28 to 3.45 Å [distorted BaS₈ cube]. Ba2 has 9 S at 3.23 to 3.65 Å. Tb has 8 S at 2.76 to 3.04 Å. P1 and P2 have 4 S at 2.00 to 2.07 Å. S1 and S3 have 1 P at 2.04 to 2.05 Å, 2 Tb at 2.83 to 3.04 Å and 1 Ba at 3.38 to 3.45 Å. S2 and S6 have 1 P at 2.00 to 2.04 Å, 1 Tb at 2.76 to 2.92 Å and 1 Ba at 3.28 to 3.48 Å. S4 has 1 P at 2.06 Å and 3 Ba (1 at 3.29, 1 at 3.34 and 1 at 3.39 Å). S5 has 1 P at 2.01 Å and 2 Ba at 3.24 and 3.42 Å. S7 and S8 have 1 P at 2.02 to 2.07 Å, 1 Tb at 2.80 to 2.84 Å and 2 Ba at 3.23 to 3.65 Å. The shortest Ba–P distance is 3.92 Å.", "Formation energy: −1.348 eV per atom, from bcc Ba (space group Im-3m), hcp Tb (space group P6_3/mmc), black P (space group Cmce; measured enthalpies usually start from red P or else from white P, which lies higher) and orthorhombic S₈ (space group Fddd).", "Magnetism: no moments. Tb's 4f moment is left out, since its 4f electrons are held in the core.", "r²SCAN had relaxed the crystal to 25.43 Å³ per atom.", "Band gap (PBE0): 4.17 eV, indirect, from Γ to a point near k = (0.06, 0.19, 0.21). At their nearest, the two edges' k-points lie 0.16 Å⁻¹ apart. The least direct gap is 4.18 eV, at a point near k = (0, 0, 0.18). On this structure r²SCAN's gap is 2.78 eV, and its least direct gap is 2.79 eV. Here k is in the reciprocal axes of the conventional cell. PBE0 is meant for wide gaps. In our tests, those that it put under 5 eV were 0.5 eV too wide on average, though ZnO's and AgCl's were a little too narrow."]}, "run_times": {"this_calculation": ["The learned potential PET-OMat, first guess at the structure, which DFT may not use (100 atoms): 12 s on 4 vCPUs (Intel Xeon).", "Our DFT code, r²SCAN single point, 4 runs (100 atoms): from 14 s (2 k-points) to 48 s (18 k-points) on 16 vCPUs (AMD EPYC), summing to 2.3 min.", "Our DFT code, r²SCAN relaxation (100 atoms, 4 k-points, 6 steps): 55 s on 16 vCPUs (Intel Xeon).", "Our DFT code, PBE0 relaxation (100 atoms, 2 k-points, 6 steps): 4.4 h on 32 vCPUs (Intel Xeon).", "Our DFT code, r²SCAN single point with band energies, 3 runs (100 atoms, 4 k-points): from 64 s (bands at 20 k-points) to 91 s (bands at 36 k-points) on 16 vCPUs (AMD EPYC), summing to 3.8 min.", "Our DFT code, PBE0 single point with band energies (100 atoms, 2 k-points, bands at 2 k-points): 64 min on 32 vCPUs (AMD EPYC).", "Together these used 178 vCPU-hours."]}}